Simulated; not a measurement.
{"formula": "AgBiSCl2", "space_group": "Cmcm", "property": "point defect", "of": {"defect": "N on S's site"}, "method": {"name": "HSE06 supercell at one k-point, with the atoms held where r²SCAN left them after a search in PBEsol, and corrected for its size", "program": "VASP 6.6.1, with our DFT code for the band gap and the permittivities, and pydefect 0.10.1 for the correction"}, "notes": ["Only the nearest neighbours are listed, so longer bonds may be left out.", "The remaining notes are on the crystal's structure and ground state.", "r²SCAN puts Cu's and Ag's filled d levels too high, so such a compound's gap is typically 1 to 2 eV too narrow, and can close.", "With spin–orbit coupling a gap in r²SCAN is usually too narrow, so it needn't be nearer the real one than the gap without."], "caution": "Some of these results are doubtful; see the notes after them.", "values": {"host_band_gap_eV": 1.96, "stable_charges": [0, -1], "transition_levels": [{"charges": "0/-1", "above_valence_band_eV": 0.41, "below_conduction_band_eV": 1.55}]}, "structure": {"cell": {"a": 4.022, "b": 13.846, "c": 8.741}, "sites": [["Ag", "4a", 0, 0, 0], ["Bi", "4c", 0, 0.2911, 0.25], ["S", "4c", 0, 0.9186, 0.25], ["Cl", "8f", 0, 0.3427, 0.5614]], "relaxed_in": "r²SCAN", "starting_structure": "a measured one from the Crystallography Open Database"}, "ground_state": {"method": "r²SCAN", "program": "our DFT code", "energy_above_hull_meV_per_atom": 0, "magnetic_order": "none"}, "notes_on_the_results": {"notes": ["Charges from +3 to −1 were calculated, in a supercell of 50 atoms whose images lie 11.3 Å apart. There, at one mean-value k-point, away from Γ, VASP relaxed 15 defect structures with PBEsol, and then, with r²SCAN, the best at each charge that the defect held. A relaxation stops, often at its first step in the second functional, once it is predicted to gain under 4 meV more in the first or 8 meV in the second, and that gain is counted. One that runs out of steps may have up to 50 meV left. The size correction (after Kumagai and Oba) uses a static permittivity taken as 14 to 166 by axis. In our DFT code's perturbation theory with r²SCAN a polar vibration is too near zero in frequency to fix the permittivity, and that vibration is taken as real and very soft.", "VASP then ran HSE06 on four of the defect's structures and on the perfect cell, with the atoms held. Those are the states that were stable in r²SCAN or might become so, and the hybrid hasn't tested any other charge. The valence-band top is the perfect cell's highest level, moved by r²SCAN's step from its k-point to the true top, and the gap of 2.0 eV is HSE06's by our DFT code. These values leave out spin–orbit coupling, which narrows the ground state's gap by 0.39 eV.", "As the Fermi level rises through the gap, the defect's charge goes from 0 to −1. (0/−1) lies 0.41 eV above the valence-band top and 1.55 eV below the conduction-band bottom. No positive state was found to be stable in the gap (though +1 misses by under 0.01 eV).", "Counting from the valence-band top, the study from r²SCAN's energies, in the same gap, has (0/−1) at 0.64 eV.", "At a charge of −1, it has 2 Bi at 2.19 Å and 2 Ag at 2.26 Å, where S had 2 Ag at 2.46 Å and 2 Bi at 2.68 Å. At a charge of 0, with one unpaired electron and 56% of the atoms' spin on one N and one Ag, it has 2 Ag at 2.23 Å and 2 Bi at 2.27 Å, where S had 2 Ag at 2.46 Å and 2 Bi at 2.68 Å."], "on_the_method": {"known_error": "Only two deep acceptors' levels were checked, which were 0.06 and 0.13 eV deeper than measured."}}, "run_times": {"this_property": ["Our DFT code, r²SCAN single point, 2 runs (10 atoms): 8 s (40 k-points) and 18 s (162 k-points) on 4 vCPUs (AMD EPYC).", "Our DFT code, HSE06 single point with band energies (10 atoms, 81 k-points, bands at 2 k-points): 68 s on 16 vCPUs (AMD EPYC).", "Our DFT code, r²SCAN single point with band energies (10 atoms, 96 k-points, bands at 4 k-points): 12 s on 4 vCPUs (Intel Xeon).", "Our DFT code, r²SCAN DFPT Γ-point phonons, permittivity and Born charges with their ground state (10 atoms, 120 k-points, further k-points of its own for the field's response): 61 s on 16 vCPUs (AMD EPYC).", "Our DFT code, r²SCAN DFPT Γ-point phonons with their ground state (10 atoms, 400 k-points): 73 s on 16 vCPUs (AMD EPYC).", "pydefect, finite-size charge corrections, 21 runs: 2 to 3 s each on 4 vCPUs, summing to 46 s.", "Its runs, timed or not, include those on the perfect crystal, and the semilocal search for the defect's structures."]}}